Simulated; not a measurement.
{"formula": "Y3Ru2Ga4", "space_group": "C2/m", "property": "electric field gradients and quadrupole couplings", "method": {"name": "r²SCAN", "program": "dft", "known_error": "In our tests on 74 crystals, 83 quadrupole couplings of various elements lay typically 10% from the measured ones, and within 25% four times in five, though small ones can be far off."}, "notes": ["The gradients are for atoms at rest. Vzz is the tensor's principal value of largest size. A coupling is the size of eQVzz/h, for the isotope's tabulated quadrupole moment Q (Stone, IAEA, INDC(NDS)-0833, 2021). A site's number counts its element's sites in the structure's order."], "caution": "Some of these results are doubtful; see the notes after them.", "values": {"sites": {"Y1": {"Vzz_1e21_V_per_m2": -2.8, "asymmetry": 0.32}, "Y2": {"Vzz_1e21_V_per_m2": -3.49, "asymmetry": 0.12}, "Ru": {"Vzz_1e21_V_per_m2": 4.03, "asymmetry": 0.93, "isotope": "101Ru", "quadrupole_coupling_size_MHz": 44.9, "highest_NQR_line_MHz": 12.0}, "Ga1": {"Vzz_1e21_V_per_m2": -6.46, "asymmetry": 0.47, "Vzz_axis": "along b", "isotope": "69Ga", "quadrupole_coupling_size_MHz": 26.7, "highest_NQR_line_MHz": 13.8}, "Ga2": {"Vzz_1e21_V_per_m2": -4.7, "asymmetry": 0.39, "Vzz_axis": "at 16° to its shortest bond (to Ru)", "isotope": "69Ga", "quadrupole_coupling_size_MHz": 19.4, "highest_NQR_line_MHz": 9.96}}}, "structure": {"cell": {"a": 10.498, "b": 4.32, "c": 8.334, "beta": 107.5}, "sites": [["Y", "2a", 0, 0, 0], ["Y", "4i", 0.3698, 0, 0.3086], ["Ru", "4i", 0.3165, 0, 0.6456], ["Ga", "4i", 0.0953, 0, 0.4074], ["Ga", "4i", 0.2811, 0, 0.928]], "relaxed_in": "r²SCAN", "starting_structure": "a calculated one from the Alexandria database"}, "ground_state": {"method": "r²SCAN", "program": "dft", "energy_above_hull_meV_per_atom": 21, "magnetic_order": "none"}, "notes_on_the_results": {"notes": ["By Löwdin's projections, Ga1's p orbital along the axis of Vzz holds 0.79 electrons, and the two across it 0.76 each on average; Ga2's p orbital along the axis of Vzz holds 0.84 electrons, and the two across it 0.82 each on average. These counts move charge from anions to cations, so they compare only between sites with like neighbours, and to about 0.03 electron. In our tests an imbalance of under 0.2 electron followed the gradient poorly.", "At Y1, Y2 and Ru, a coarser mesh of k-points may change the gradient by up to a quarter, or by 0.04 × 10²¹ V/m² where it is small.", "Where the asymmetry is near 1, Vzz's sign and axis say little."]}, "run_times": {"this_property": ["r²SCAN single point with electric field gradients, 2 runs (9 atoms): 22 s (1,200 k-points) and 38 s (2,304 k-points) on 16 vCPUs (AMD EPYC).", "r²SCAN single point (9 atoms, 480 k-points): 15 s on 16 vCPUs (AMD EPYC).", "Together these used 20 vCPU-minutes."]}}